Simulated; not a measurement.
{"formula": "CaPt2GeSi", "space_group": "P4/nmm", "property": "Bader charges", "method": {"name": "r²SCAN, with Bader's analysis of the density", "program": "our DFT code", "known_error": "In our tests on over 100 crystals, our DFT code's and VASP's mean charges of an element differed by 0.01 e in the median, and by about 0.3 e at most, in perchlorates, where our DFT code's match a calculation with all the electrons."}, "notes": ["Sites are numbered by element in the order of the structure's list, and are given only where an element's atoms differ by 0.05 e or more.", "A Bader charge is not an oxidation state: in a salt it's usually smaller, and in an alloy it also counts how the atoms share the space.", "Our own script averages the atoms' charges, and gives any maximum of the density on a bond between two like atoms of a non-metal or metalloid to those atoms.", "Electrons between the atoms, as in an electride, count as an atom's unless the density has a maximum there.", "The values leave out spin–orbit coupling."], "caution": "The crystal's structure or ground state is in some doubt; see the notes after the results.", "values": {"mean_charges_e": {"Ca": 1.44, "Pt": -1.4, "Ge": 0.29, "Si": 1.07}, "charges_of_unlike_sites_e": {"Pt1": -0.82, "Pt2": -1.98}, "mean_basin_volumes_Å3": {"Ca": 13.2, "Pt": 24.4, "Ge": 16.3, "Si": 12.0}}, "structure": {"origin_choice": 2, "cell": {"a": 4.209, "c": 10.193}, "sites": [["Ca", "2c", 0.25, 0.25, 0.2565], ["Pt", "2a", 0.75, 0.25, 0], ["Pt", "2c", 0.25, 0.25, 0.6188], ["Ge", "2c", 0.25, 0.25, 0.8631], ["Si", "2b", 0.75, 0.25, 0.5]], "relaxed_in": "r²SCAN", "starting_structure": "a calculated one from the Open Quantum Materials Database"}, "ground_state": {"method": "r²SCAN", "program": "our DFT code", "energy_above_hull_meV_per_atom": 11, "magnetic_order": "none"}, "notes_on_the_results": {"notes": ["The remaining notes are on the crystal's structure and ground state.", "Another structure of this formula, one from OQMD in space group P4/nmm too but with its atoms arranged differently, lies 11 meV per atom below the crystal."]}, "run_times": {"this_property": ["Our DFT code, r²SCAN single point with Bader charges (10 atoms, 486 k-points): 23 s on 4 vCPUs (AMD EPYC)."]}}